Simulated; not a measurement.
{"formula": "Ca2Pt2In3Ge", "space_group": "Cm", "property": "relaxed structure and formation energy", "method": {"name": "r²SCAN", "program": "our DFT code", "known_error": "On alloys and other crystals with few anions or none in our tests, it missed measured formation enthalpies by 0.05 eV per atom and volumes by 1.5% on average. Its competing phases and elements may have used any of our builds. Put on one zero, their energies agreed within 0.13 meV per atom in nine of ten, but about one magnetic run in fifty ended in another state."}, "notes": ["A learned potential took the relaxation's first steps, and DFT finished it. No distortion of lower symmetry was looked for, except any that an order of spins or orbitals brings, so the crystal may be unstable against one.", "The values with spin–orbit coupling rest on a further run, with no atom moved. All the others leave it out. In our tests on six compounds, our DFT code and VASP differed by 0.01 eV per atom on average in the coupling's effect on the formation energy.", "The hull is built from a list of measured and predicted phases of these elements, in the same method. Most of those were relaxed by a learned potential and then loosely by DFT, which in a few left the potential's cell as it was.", "In our tests the cohesive energies of 22 transition metals missed by 0.4 eV per atom on average, and a compound carries its elements' errors in proportion.", "The states at the Fermi level are averaged over about 0.1 eV.", "A label such as Ca1 counts that element's sites, in the structure's order.", "The formation energy is relative to fcc Ca, fcc Pt, tetragonal In and diamond Ge.", "Our list of phases has no other structure of this formula, so none was compared."], "structure": {"cell": {"a": 10.567, "b": 4.403, "c": 7.439, "beta": 91.55}, "sites": [["Ca", "2a", 0, 0, 0], ["Ca", "2a", 0.1474, 0, 0.5253], ["Pt", "2a", 0.2781, 0, 0.9791], ["Pt", "2a", 0.8581, 0, 0.5151], ["In", "2a", 0.4249, 0, 0.2981], ["In", "2a", 0.4446, 0, 0.7012], ["In", "2a", 0.7119, 0, 0.1991], ["Ge", "2a", 0.7216, 0, 0.8049]], "relaxed_in": "r²SCAN", "before_relaxation": {"source": "a calculated one from the Open Quantum Materials Database", "space_group": "Cm", "cell": {"a": 10.603, "b": 4.421, "c": 7.581, "beta": 91.48}, "sites": [["Ca", "2a", 0, 0, 0], ["Ca", "2a", 0.1439, 0, 0.5249], ["Pt", "2a", 0.2787, 0, 0.9794], ["Pt", "2a", 0.8542, 0, 0.5173], ["In", "2a", 0.4248, 0, 0.2999], ["In", "2a", 0.4441, 0, 0.7031], ["In", "2a", 0.7118, 0, 0.2009], ["Ge", "2a", 0.7207, 0, 0.8058]]}}, "values": {"formation_energy_eV_per_atom": -0.795, "energy_above_hull_meV_per_atom": 22, "cohesive_energy_eV_per_atom": 4.12, "band_gap_eV": 0.0, "states_at_fermi_level_per_eV_per_atom": 0.34, "unenhanced_sommerfeld_coefficient_mJ_per_K2_per_mol_of_atoms": 0.79, "density_g_per_cm3": 8.52, "volume_Å3_per_atom": 21.63, "magnetic_order": "none", "formation_energy_with_spin_orbit_eV_per_atom": -0.783, "band_gap_with_spin_orbit_eV": 0.0, "states_at_fermi_level_with_spin_orbit_per_eV_per_atom": 0.34, "dimensions_of_bonding": 3, "is_polar": true, "nearest_neighbours_Å": {"Pt–Ge": 2.62, "Pt–In": 2.74, "Ca–Pt": 2.95}, "neighbours": {"Ca1": "3 Pt (1 at 2.95 and 2 at 3.22 Å), 7 In at 3.17 to 3.45 Å and 3 Ge (1 at 3.25 and 2 at 3.55 Å)", "Ca2": "3 Pt (1 at 3.06 and 2 at 3.13 Å), 2 Ge at 3.11 Å and 8 In at 3.36 to 3.61 Å", "Pt1": "2 Ge at 2.62 Å, 4 In (1 at 2.75, 1 at 2.80 and 2 at 2.84 Å) and 3 Ca (1 at 2.95 and 2 at 3.22 Å)", "Pt2": "1 Ge at 2.63 Å, 5 In (2 at 2.74, 1 at 2.78 and 2 at 2.83 Å) and 3 Ca (1 at 3.06 and 2 at 3.13 Å)", "In1": "3 Pt (1 at 2.80 and 2 at 2.83 Å), 4 In (1 at 3.00, 1 at 3.14 and 2 at 3.22 Å) and 5 Ca (2 at 3.24, 1 at 3.42 and 2 at 3.61 Å)", "In2": "3 Pt (2 at 2.74 and 1 at 2.75 Å), 1 In at 3.00 Å, 3 Ge (1 at 3.01 and 2 at 3.33 Å) and 5 Ca (2 at 3.17, 2 at 3.36 and 1 at 3.37 Å)", "In3": "3 Pt (1 at 2.78 and 2 at 2.84 Å), 1 Ge at 2.94 Å, 3 In (1 at 3.14 and 2 at 3.22 Å) and 5 Ca (2 at 3.36, 1 at 3.42 and 2 at 3.45 Å)", "Ge": "3 Pt (2 at 2.62 and 1 at 2.63 Å), 4 In (1 at 2.94, 1 at 3.01 and 2 at 3.33 Å) and 5 Ca (2 at 3.11, 1 at 3.25 and 2 at 3.55 Å)"}, "shortest_distances_of_other_pairs_Å": {"Ca–Ca": 3.9}, "lowest_mixture_of_other_formulas": [{"formula": "CaPtIn2", "space_group": "Cmcm", "share_of_atoms": 0.625, "formation_energy_eV_per_atom": -0.824, "structure_is_from": "the Materials Project"}, {"formula": "Ca2PtGe3", "space_group": "P6/mmm", "share_of_atoms": 0.188, "formation_energy_eV_per_atom": -0.817, "structure_is_from": "OQMD"}, {"formula": "PtIn2", "space_group": "Fm-3m", "share_of_atoms": 0.094, "formation_energy_eV_per_atom": -0.608, "structure_is_from": "the Materials Project"}, {"formula": "CaPtGe", "space_group": "Pnma", "share_of_atoms": 0.094, "formation_energy_eV_per_atom": -0.979, "structure_is_from": "the Materials Project"}], "energy_above_that_mixture_meV_per_atom": 22}, "notes_on_the_results": {"notes": ["No moments survive from a start with parallel spins."]}, "run_times": {"relaxation_and_ground_state": ["The learned potential PET-MAD, first guess at the structure, which DFT may not use (8 atoms): 13 s on 4 vCPUs (AMD EPYC).", "Our DFT code, r²SCAN single point, 3 runs (8 atoms): from 15 s (200 k-points, light settings) to 27 s (200 k-points, spin-polarised, light settings) on 4 vCPUs (AMD EPYC), summing to 60 s.", "Our DFT code, r²SCAN single point (8 atoms, 540 k-points): 18 s on 16 vCPUs (AMD EPYC).", "Our DFT code, r²SCAN relaxation (8 atoms, 240 k-points, 6 steps): 17 s on 16 vCPUs (AMD EPYC).", "Our DFT code, r²SCAN single point with band energies (8 atoms, 288 k-points, bands at 377 k-points): 20 s on 16 vCPUs (AMD EPYC).", "Our DFT code, r²SCAN single point with density of states (8 atoms, 108 k-points, 864-point k-mesh for the density of states): 18 s on 16 vCPUs (AMD EPYC).", "Our DFT code, r²SCAN+SOC single point with density of states (8 atoms, 108 k-points, 864-point k-mesh for the density of states): 55 s on 16 vCPUs (AMD EPYC).", "Together these used 39 vCPU-minutes."]}}